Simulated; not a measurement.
{"formula": "YHfSi", "space_group": "P4/nmm", "property": "Bader charges", "method": {"name": "r²SCAN, with Bader's analysis of the density", "program": "our DFT code", "known_error": "In our tests on over 100 crystals, our DFT code's and VASP's mean charges of an element differed by 0.01 e in the median, and by about 0.3 e at most, in perchlorates, where our DFT code's match a calculation with all the electrons."}, "notes": ["A Bader charge is not an oxidation state: in a salt it's usually smaller, and in an alloy it also counts how the atoms share the space.", "Our own script averages the atoms' charges, and gives any maximum of the density on a bond between two like atoms of a non-metal or metalloid to those atoms.", "Electrons between the atoms, as in an electride, count as an atom's unless the density has a maximum there.", "The values leave out spin–orbit coupling."], "caution": "The crystal's structure or ground state is in some doubt; see the notes after the results.", "values": {"mean_charges_e": {"Y": 1.57, "Hf": 0.64, "Si": -2.22}, "mean_basin_volumes_Å3": {"Y": 17.4, "Hf": 18.6, "Si": 31.4}}, "structure": {"origin_choice": 2, "cell": {"a": 4.165, "c": 7.763}, "sites": [["Y", "2c", 0.25, 0.25, 0.3485], ["Hf", "2a", 0.75, 0.25, 0], ["Si", "2c", 0.25, 0.25, 0.7496]], "relaxed_in": "r²SCAN", "starting_structure": "a calculated one from the Alexandria database"}, "ground_state": {"method": "r²SCAN", "program": "our DFT code", "energy_above_hull_meV_per_atom": 67, "magnetic_order": "ferrimagnetic", "kind_of_order_is_decided_in_this_method": false}, "notes_on_the_results": {"notes": ["The remaining notes are on the crystal's structure and ground state.", "The magnetic order is undecided, since the lowest states are too close to rank with confidence. DFT often gives a metal weak moments that the real one lacks, so this one's may not be real."]}, "run_times": {"this_property": ["Our DFT code, r²SCAN single point with Bader charges, 2 runs (6 atoms, 648 k-points, spin-polarised): 62 to 65 s each on 4 vCPUs (AMD EPYC)."]}}